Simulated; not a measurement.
{"formula": "CaHfCu4Al2", "space_group": "P-6m2", "property": "plasma frequency and Fermi velocity", "method": {"name": "r²SCAN", "program": "The DFT code and BoltzTraP2 26.3.1", "known_error": "In our tests on 28 metals, its plasma frequencies missed the measured ones by 13% in the median and were mostly too high, most of all in the magnets Fe and FeSn, at 1.7 and 2.6 times the measured."}, "notes": ["BoltzTraP2 interpolated the bands from 150 irreducible k-points. The sums over the Fermi surface are at 300 K, without spin–orbit coupling. The plasma frequency is Drude's, unscreened. All electrons are taken to have one mean free path λ, which isn't calculated. Correlations that make electrons heavier are left out."], "values": {"plasma_frequency_eV": 3.86, "rms_fermi_velocity_1e5_m_per_s": 4.79, "resistivity_times_mean_free_path_1e-16_ohm_m2": 17.7, "lowest_plasma_frequency_eV": 2.15, "highest_plasma_frequency_eV": 4.48, "resistivity_times_mean_free_path_along_best_axis_1e-16_ohm_m2": 13.9, "resistivity_times_mean_free_path_along_worst_axis_1e-16_ohm_m2": 38.0}, "structure": {"cell": {"a": 4.231, "c": 8.504}, "sites": [["Ca", "1a", 0, 0, 0], ["Hf", "1d", "1/3", "2/3", 0.5], ["Cu", "2g", 0, 0, 0.3464], ["Cu", "2h", "1/3", "2/3", 0.1931], ["Al", "2i", "2/3", "1/3", 0.2902]], "relaxed_in": "r²SCAN", "starting_structure": "a calculated one from the Open Quantum Materials Database"}, "ground_state": {"method": "r²SCAN", "program": "dft", "energy_above_hull_meV_per_atom": 50, "magnetic_order": "none"}, "notes_on_the_results": {"notes": ["The plasma frequency is 4.48 eV in the ab plane and 2.15 along c, with a root mean square of 3.86. On their own k-mesh, these sums have 0.41 states per eV and atom at the Fermi level.", "The resistivity times λ is 13.9 × 10⁻¹⁶ Ω m² in the ab plane and 38.0 along c, with a harmonic mean of 17.7."]}, "run_times": {"this_property": ["r²SCAN single point with band energies, 2 runs (8 atoms, 405 k-points): 21 s (bands at 64 k-points) and 32 s (bands at 150 k-points) on 4 vCPUs (AMD EPYC).", "r²SCAN single point with band energies (8 atoms, 405 k-points, bands at 320 k-points): 21 s on 16 vCPUs (AMD EPYC).", "BoltzTraP2, band interpolation and Boltzmann transport, 2 runs (8 atoms, 6 bands): 5 s (150 irreducible k-points) and 6 s (64 irreducible k-points) on 4 vCPUs (Intel Xeon).", "Together these used 9.9 vCPU-minutes."]}}